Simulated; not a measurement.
{"formula": "Au3Sb2", "space_group": "R-3m", "property": "orbital make-up of the electronic states", "method": {"name": "r²SCAN, with Löwdin's projections of the states", "program": "our DFT code", "known_error": "In our tests on 61 crystals, our DFT code and VASP agreed within 0.05 eV on a centre and 1 point on a share nine times in ten, but another choice of orbitals often changes a share by 10 to 60% of itself, and typically moves a centre by 0.1 eV, or by 0.3 for an early metal's d and 0.7 for a metal's p."}, "notes": ["Our DFT code projects the states on free atoms' orbitals, made orthogonal by Löwdin's method, and our own script averages over energy, so counts and shares are approximate.", "A shell's centre is the mean energy of the middle 80% of its filled states, over all its element's atoms, and its marks are the means around their 10% and 90% points. Its count includes its share of the bonds, so a formally empty shell has one too.", "Energies are from the Fermi level, and states are counted down to −12 eV, or −17 for Sb 5s and Sb 5p. A shell may have gaps between its marks, so its centre is a mean and needn't be a level. Weight in a distant band can pull a mark far out, and the centre too.", "Densities of states are of both spins, and are converged to about 5%, except beside narrow peaks and in dips. Those at the Fermi level are averaged over about 0.1 eV, so beside a steep edge they take in its tail.", "The rest of the states lies in shells that aren't named, such as most elements' outer s, or in no orbital, as between the atoms. Most metals' empty p shells aren't projected on, so their neighbours' counts and shares take in part of that weight.", "These states are calculated without spin–orbit coupling, which would split Au 5d and Sb 5p."], "structure": {"cell": {"a": 4.027, "c": 23.973}, "sites": [["Au", "3a", 0, 0, 0], ["Au", "6c", 0, 0, 0.1987], ["Sb", "6c", 0, 0, 0.4038]], "relaxed_in": "r²SCAN", "starting_structure": "a calculated one from the Alexandria database"}, "values": {"filled_shells": {"Au 5d": {"electrons_per_atom": 9.6, "centre_eV": -4.7, "lower_mark_eV": -6.0, "upper_mark_eV": -3.2}, "Sb 5s": {"electrons_per_atom": 1.9, "centre_eV": -9.31, "lower_mark_eV": -11.1, "upper_mark_eV": -2.5}, "Sb 5p": {"electrons_per_atom": 3.4, "centre_eV": -3.57, "lower_mark_eV": -6.5, "upper_mark_eV": -0.5}}, "states_at_the_fermi_level_per_eV_per_atom": 0.42, "mean_states_per_eV_per_atom_in_ranges_from_the_fermi_level": {"−1.5 to 0 eV": 0.43, "−0.3 to 0 eV": 0.43, "0 to 0.3 eV": 0.41, "0 to 1.5 eV": 0.42}, "shares_at_the_fermi_level_percent": {"Sb 5p": 63, "Au 5d": 17, "Sb 5s": 3, "the rest": 17}, "states_at_the_fermi_level_per_eV_per_atom_of_its_element": {"Au 5d": 0.12, "Sb 5s": 0.033, "Sb 5p": 0.66}}, "ground_state": {"method": "r²SCAN", "program": "our DFT code", "energy_above_hull_meV_per_atom": 33, "magnetic_order": "none"}, "notes_on_the_results": {"notes": ["Within 1.5 eV of the Fermi level the density of states, per eV and atom and averaged over about 0.1 eV, is highest (0.47) at −0.65 eV. Within 1.5 eV of the Fermi level it is lowest (0.38) at +0.50 eV."]}, "run_times": {"this_property": ["Our DFT code, r²SCAN single point with density of states (5 atoms, 10×10×10 k-mesh, 19×19×19 k-mesh for the density of states): 19 s on 16 vCPUs (AMD EPYC)."]}}